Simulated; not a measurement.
{"formula": "LiAlGe", "space_group": "F-43m", "property": "self-trapping of a carrier as a small polaron", "of": {"carrier": "hole"}, "method": {"name": "r²SCAN supercell at one k-point, searched from several distortions in PBEsol, with the carrier's self-interaction avoided by taking its energy from an orbital of the distorted, neutral cell and its forces from a run with a twentieth of it", "program": "VASP 6.6.1, with our DFT code for the permittivities", "known_error": "In 34 cases in oxides and halides, of which only three were free holes, it agreed with measurement on whether a carrier traps itself."}, "notes": ["A starting distortion around a single atom was calculated for Ge, and for no other element."], "caution": "The crystal's structure or ground state is in some doubt; see the notes after the results.", "structure": {"cell": {"a": 5.968}, "sites": [["Li", "4a", 0, 0, 0], ["Al", "4b", 0.5, 0.5, 0.5], ["Ge", "4c", 0.25, 0.25, 0.25]], "relaxed_in": "r²SCAN", "starting_structure": "a measured one from the Crystallography Open Database"}, "values": {"trapping_energy_eV": 0.0}, "ground_state": {"method": "r²SCAN", "program": "our DFT code", "energy_above_hull_meV_per_atom": 0, "magnetic_order": "none"}, "notes_on_the_results": {"notes": ["The supercell has 48 atoms, and its images lie 10.3 Å apart. In that cell, at one mean-value k-point, away from Γ, VASP relaxed one starting distortion with PBEsol, in which it never bound the hole, and then that one with r²SCAN. In r²SCAN, at that k-point, the undistorted cell's highest filled orbital is 79% on Ge, 15% on Al and 6% on Li, counting only what lies within spheres about the atoms.", "No self-trapped hole was found. From the likeliest starting structure it spread too far to count as localised in both functionals, even when the forces that it exerts on the atoms were artificially increased. So the trapping energy is given as 0. A large polaron, wider than the cell, isn't ruled out.", "The remaining notes are on the crystal's structure and ground state.", "Learned potentials relaxed some other structures of this formula and put them higher, and DFT didn't calculate them, so one may still be lower.", "In r²SCAN, a gap as narrow as this crystal's is often half the real one, or less."]}, "run_times": {"this_property": ["Our DFT code, r²SCAN single point (3 atoms, 6×6×6 k-mesh): 4 s on 4 vCPUs (AMD EPYC).", "Our DFT code, r²SCAN DFPT Γ-point phonons, permittivity and Born charges with their ground state (3 atoms, 7×7×7 k-mesh, 10×10×10 k-mesh for the density and further k-points of its own for the field's response): 20 s on 4 vCPUs (AMD EPYC)."]}}